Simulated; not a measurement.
{"formula": "Ba2SrTeO6", "space_group": "R-3", "property": "infrared spectrum", "method": {"name": "r²SCAN, from the harmonic vibrations at Γ and the Born charges", "program": "dft", "known_error": "In our tests of r²SCAN on 200 measured infrared and Raman lines of 41 crystals, half of the frequencies were within 1.6% and nine in ten within 7%, soft ones worst, but no intensity was compared with a measurement."}, "notes": ["By symmetry, the optical modes are 4Ag + 4Eg, seen in Raman spectra alone; and 5Au + 5Eu, seen in infrared spectra alone.", "The lines are at their harmonic, transverse frequencies. Stability away from Γ wasn't calculated. Only some are described one by one, mostly the strongest. Intensities are areas, averaged over directions and for a mole of the formula as it's written. A relative one has the largest as 100, and is null where symmetry forbids the line. Brackets give the direction of the field that is absorbed. Only the main shares of the kinetic energy are given. A line with no motion named may still stretch bonds.", "The values leave out spin–orbit coupling.", "The remaining notes are on the crystal's structure and ground state.", "The gap in r²SCAN is typically 20 to 30% too narrow, by our tests."], "caution": "Some of these results are doubtful; see the notes after them.", "structure": {"cell": {"a": 6.113, "c": 14.745}, "sites": [["Ba", "6c", 0, 0, 0.2516], ["Sr", "3a", 0, 0, 0], ["Te", "3b", 0, 0, 0.5], ["O", "18f", 0.0399, 0.4721, 0.2422]], "relaxed_in": "r²SCAN", "starting_structure": "a calculated one from the Materials Project"}, "values": {"infrared_active_lines": 10, "strongest_line_cm-1": 636, "its_intensity_km_per_mol": 1673, "total_intensity_km_per_mol": 6565, "highest_polar_longitudinal_frequency_cm-1": 712, "lines": [{"frequency_cm-1": 35, "symmetry": "Eg", "relative_intensity": null, "raman_active": true, "kinetic_energy": "O 91%", "motion": "turns TeO₆ groups"}, {"frequency_cm-1": 95, "symmetry": "Au (∥ c)", "relative_intensity": 19, "raman_active": false, "kinetic_energy": "Ba 52%, O 23%, Te 19%"}, {"frequency_cm-1": 114, "symmetry": "Eu (⊥ c)", "relative_intensity": 30, "raman_active": false, "kinetic_energy": "Ba 52%, Te 20%, O 18%"}, {"frequency_cm-1": 185, "symmetry": "Au (∥ c)", "relative_intensity": 17, "raman_active": false, "kinetic_energy": "Sr 76%, O 17%"}, {"frequency_cm-1": 193, "symmetry": "Eu (⊥ c)", "relative_intensity": 40, "raman_active": false, "kinetic_energy": "Sr 73%, O 18%"}, {"frequency_cm-1": 363, "symmetry": "Au (∥ c)", "relative_intensity": 40, "raman_active": false, "kinetic_energy": "O 55%, Te 43%", "motion": "bends TeO₆ groups"}, {"frequency_cm-1": 372, "symmetry": "Eu (⊥ c)", "relative_intensity": 95, "raman_active": false, "kinetic_energy": "O 59%, Te 40%", "motion": "bends TeO₆ groups"}, {"frequency_cm-1": 631, "symmetry": "Au (∥ c)", "relative_intensity": 51, "raman_active": false, "kinetic_energy": "O 91%", "motion": "stretches Te–O antisymmetrically"}, {"frequency_cm-1": 636, "symmetry": "Eu (⊥ c)", "relative_intensity": 100, "raman_active": false, "kinetic_energy": "O 91%", "motion": "stretches Te–O antisymmetrically"}, {"frequency_cm-1": 727, "symmetry": "Ag", "relative_intensity": null, "raman_active": true, "kinetic_energy": "O 100%", "motion": "stretches Te–O symmetrically"}], "all_absorbing_lines_cm-1": [95, 114, 185, 193, 248, 286, 363, 372, 631, 636], "their_relative_intensities": [19, 30, 17, 40, 1, 0, 40, 95, 51, 100]}, "ground_state": {"method": "r²SCAN", "program": "dft", "energy_above_hull_meV_per_atom": 0, "magnetic_order": "none"}, "notes_on_the_results": {"notes": ["The second strongest line, at 372 cm⁻¹, is 95% as strong as the strongest, so a small error could make them change places.", "The Born charges, as means over directions and each element's atoms, are 2.69 for Ba, 2.78 for Sr, 4.90 for Te and −2.18 for O."]}, "run_times": {"this_property": ["r²SCAN DFPT Γ-point phonons, permittivity and Born charges with their ground state (10 atoms, 4×4×4 k-mesh, 4×4×4 k-mesh for the field's response in a reduced basis): 87 s on 16 vCPUs (AMD EPYC)."]}}